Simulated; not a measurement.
{"formula": "Cu2In2O5", "space_group": "Pna2_1", "property": "pair of antisites", "of": {"defect": "Cu and In on each other's sites", "charge": 0}, "method": {"name": "r²SCAN supercell, relaxed in a fixed cell", "program": "dft", "known_error": "It wasn't checked against measurement; in seven tests a larger cell changed it by up to 0.34 eV, and may change it by more where the two atoms aren't neighbours or leave their sites."}, "notes": ["Two nearby atoms of unlike elements, from among Cu and In, were exchanged in an antiferromagnetic supercell of 108 atoms that repeats every 9.9 Å, and all atoms were relaxed in the fixed cell.", "Only the neutral defect was calculated, though in a crystal with a gap a charged one may cost less.", "An element's sites are numbered in the order in which the structure lists them.", "The remaining notes are on the crystal's structure and ground state.", "r²SCAN can choose the wrong magnetic order, or give one to a crystal that really has none."], "caution": "The crystal's structure or ground state is in some doubt; see the notes after the results.", "values": {"energy_to_exchange_two_nearby_atoms_eV": 1.37}, "structure": {"cell": {"a": 10.577, "b": 3.296, "c": 12.3}, "sites": [["Cu", "4a", 0.0095, 0.1627, 0], ["Cu", "4a", 0.24, 0.3471, 0.1062], ["In", "4a", 0.0384, 0.291, 0.7181], ["In", "4a", 0.2116, 0.2888, 0.3885], ["O", "4a", 0.071, 0.2112, 0.1503], ["O", "4a", 0.0775, 0.7758, 0.3594], ["O", "4a", 0.1244, 0.1897, 0.5528], ["O", "4a", 0.1724, 0.7915, 0.7467], ["O", "4a", 0.1787, 0.2955, 0.9557]], "relaxed_in": "r²SCAN", "starting_structure": "a measured one from the Crystallography Open Database"}, "ground_state": {"method": "r²SCAN", "program": "dft", "energy_above_hull_meV_per_atom": 25, "magnetic_order": "antiferromagnetic"}, "notes_on_the_results": {"notes": ["The cheapest pair is Cu1–In2 (3.26 Å), whose exchange takes 1.37 eV.", "The mean distance to the atoms that were nearest to each site goes from 1.95 to 2.10 Å with In on Cu1's site (4 O) and from 2.19 to 2.19 Å with Cu on In2's site (6 O, which end at 1.94 to 2.47 Å). The only distance that shortens by 0.4 Å or more, to under 3.6 Å, is In–O, from 2.64 to 2.16 Å.", "The exchanged atoms' moments: Cu +0.7 μB, against +0.6 on its own site. Each is counted in a sphere whose size follows the atom's shortest bond, so part of a change can come from that. The crystal's gap in r²SCAN is 1.06 eV, and the swap leaves no level deep in it, and no free electrons or holes.", "A learned potential (PET-OMat) gave DFT its first guesses, and found no other low minimum by pushing the atoms around this pair, leaving aside any in which it goes back. Also relaxed: Cu1–In1 (3.27 Å), 0.12 eV higher; Cu2–In1 (3.28 Å), 0.14 eV higher; Cu1–In2 (3.09 Å), 0.18 eV higher; Cu2–In2 (3.29 Å), 0.20 eV higher; Cu1–In1 (3.11 Å), 0.28 eV higher; Cu2–In1 (3.09 Å), 0.31 eV higher; Cu2–In2 (3.49 Å), 0.31 eV higher; Cu1–In1 (3.51 Å), 0.33 eV higher; Cu1–In2 (3.48 Å), 0.35 eV higher; Cu2–In2 (3.09 Å), 0.36 eV higher; Cu2–In1 (3.46 Å), 0.45 eV higher.", "The remaining notes are on the crystal's structure and ground state.", "Without a U, the gap in r²SCAN of a compound with moments on an open d shell can be several times too narrow."]}, "run_times": {"this_property": ["The learned potential PET-OMat, relaxations of a supercell with an antisite pair (108 atoms, 12 defect positions): 51 s on 16 vCPUs (Intel Xeon).", "r²SCAN relaxation in a fixed cell, 18 runs (108 atoms, 4 k-points, spin-polarised): from 67 s (5 steps) to 3.4 min (7 steps) on 16 vCPUs (AMD EPYC), summing to 33 min.", "r²SCAN single point, 16 runs (spin-polarised): from 51 s (108 atoms, 4 k-points) to 6.8 min (108 atoms, 3×3×3 k-mesh) on 16 vCPUs (AMD EPYC), summing to 32 min.", "r²SCAN single point (36 atoms, 12 k-points, spin-polarised): 52 s on 4 vCPUs (AMD EPYC).", "Together these used 18 vCPU-hours.", "Its runs, timed or not, include those on the perfect crystal."]}}